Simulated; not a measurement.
{"formula": "SrNiPt2Ga4", "space_group": "R-3m", "property": "Bader charges", "method": {"name": "r²SCAN, with Bader's analysis of the density", "program": "our DFT code", "known_error": "In our tests on over 100 crystals, our DFT code's and VASP's mean charges of an element differed by 0.01 e in the median, and by about 0.3 e at most, in perchlorates, where our DFT code's match a calculation with all the electrons."}, "notes": ["Sites are numbered by element in the order of the structure's list, and are given only where an element's atoms differ by 0.05 e or more.", "A Bader charge is not an oxidation state: in a salt it's usually smaller, and in an alloy it also counts how the atoms share the space.", "Our own script averages the atoms' charges, and gives any maximum of the density on a bond between two like atoms of a non-metal or metalloid to those atoms.", "Electrons between the atoms, as in an electride, count as an atom's unless the density has a maximum there.", "The values leave out spin–orbit coupling."], "structure": {"cell": {"a": 4.23, "c": 27.765}, "sites": [["Sr", "3a", 0, 0, 0], ["Ni", "3b", 0, 0, 0.5], ["Pt", "6c", 0, 0, 0.2293], ["Ga", "6c", 0, 0, 0.1357], ["Ga", "6c", 0, 0, 0.4082]], "relaxed_in": "r²SCAN", "starting_structure": "a calculated one from the Alexandria database"}, "values": {"mean_charges_e": {"Sr": 1.38, "Ni": -0.12, "Pt": -1.32, "Ga": 0.34}, "charges_of_unlike_sites_e": {"Ga1": 0.64, "Ga2": 0.05}, "mean_basin_volumes_Å3": {"Sr": 20.1, "Ni": 12.0, "Pt": 23.9, "Ga": 15.9}}, "ground_state": {"method": "r²SCAN", "program": "our DFT code", "energy_above_hull_meV_per_atom": 107, "magnetic_order": "none"}, "run_times": {"this_property": ["Our DFT code, r²SCAN single point with Bader charges (8 atoms, 722 k-points): 70 s on 4 vCPUs (Intel Xeon)."]}}